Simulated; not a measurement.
{"property": "core-level binding energies and their shifts (XPS)", "surface": "bare Ag(111)", "species": "What this step leaves on the surface.", "step": "Dissociative adsorption, on bare Ag(111): MoCl₅ dissociates at its bond to Cl", "equation": "MoCl₅ → MoCl₄* + Cl*", "notation": "A star marks what is bound to the surface.", "molecules": ["MoCl₅, molybdenum pentachloride"], "structure_from": "r²SCAN+rVV10 in our DFT code relaxed it, after a search with a learned potential. In that functional the step's energy is -3.27 eV, where a negative one is downhill. That doesn't show that the step occurs, and the product may have lower forms.", "series": ["Core levels after a step on several surfaces: MoCl₅ dissociates at its bond to Cl, changing the surface", "Core levels after a step on bare Ag(111): MCl₅ dissociates at its bond to Cl, changing the central atom M", "Core levels after a step on bare Ag(111): a precursor of Mo dissociates at its bond to Cl, changing the rest of the precursor"], "slab": "The slab was cut from the bulk crystal, with 4 atomic layers. The lowest 2 are held at the bulk's places. Here its cell has 64 Ag, Mo and 5 Cl in all, on 1.15 nm², which makes 0.87 of the added species per nm².", "definition": "A binding energy is the energy that takes one electron out of that atom's core shell, with the other electrons relaxed and the nuclei held, as in the main line of an X-ray photoelectron spectrum (XPS). It counts from the Fermi level. For a shift from a gas, the clean face's work function is added. A shift is this line less the other, so that a positive one is a higher binding energy. Its initial-state part is the change in the depth of the shell's Kohn–Sham level without a hole, and its final-state part is the rest, which is negative where the hole is better screened. Satellites, multiplets and vibrations are left out.", "method": "Plane-wave PAW DFT in VASP 6.6.1, in r²SCAN, RPBE and PBEsol, all on that one structure, with a cutoff of 450 eV, real-space projectors, Gaussian smearing of 0.15 eV, a shifted 4×4 mesh, and the Coulomb kernel cut off across the vacuum. The PAW files are Ag, Mo_sv and Cl_GW. Each energy is the difference of two self-consistent total energies, with and without the hole (ΔSCF). The hole is spherical and has no spin, and the rest of the core is frozen. The runs are spin-polarised, with a free moment. The electron goes to the Fermi level. Our own classical correction, for a charge and its mirror image with the calculated dipole, takes out the repulsion of the hole's periodic images. Where a run lost the species' moment, it was started again with a moment held at first and then freed, and the lower state is used, unless that start failed or strongly magnetised the slab. Charges are Bader's, from critic2, and count the hole's own. They're only a rough guide to a shift, since a hole makes its atom's basin swell, and the border between two atoms of one element moves easily. So a species' gain of Bader electrons overstates what the hole draws from the slab, most of all where its atom is bonded to the surface. A bond here is a distance within about 0.4 Å of the sum of two covalent radii.", "scale": "The calculation gives only differences, so each functional is made to match one measured line of each element, which no shift depends on: Mo 3d5/2 at 227.9 eV from the Fermi level in molybdenum (as given by the X-Ray Data Booklet); Cl 2p3/2 at 207.39 eV in HCl gas (as given by Beach, 1985); Ag 3d5/2 at 368.3 eV from the Fermi level in silver (as given by the X-Ray Data Booklet).", "known_errors": "Our lab check was on faces of metals, clean and with atoms or small molecules. r²SCAN missed 19 measured shifts of the substrate's own top atoms by 0.07 eV on average, or 20% of their mean size (RPBE by 0.06 eV and PBEsol by 0.06 eV), and by 0.1 at most, and had the right sign in 15 of the 15 of 0.2 eV or more. It missed 34 binding energies by 0.20 eV on average, or 0.05% (RPBE by 0.26 eV and PBEsol by 0.27 eV), and by 0.7 at most. In a change of those from one species or surface to another it missed by 0.29 eV, or 23% of the changes' mean size. That met our own marks. It had no case like this one, with such a species on this sort of substrate, so these values' errors may be larger. A transition metal's own line in a compound is less sure: r²SCAN missed 6 measured shifts of Ti, Cr, Fe and Co between gases by 0.45 eV on average, or 18% (HSE06 by 0.30 eV). The scale of Mo is set in a metallic crystal, and carries over to other materials less well. On such scales r²SCAN's binding energies of gases were off from measurements by -0.1 to +0.1 eV for Sn, -1.2 to -0.3 eV for Ti, -1.1 to -0.3 eV for Cr, +0.3 to +0.4 eV for Fe and +0.2 to +0.9 eV for Co (at most 0.3%), and no other element was tested. A distance between such a line and another element's has that error too, and shifts between like compounds should be surer. On the molecules by which we chose the PAW files, r²SCAN's shifts differed on average from those of all-electron PySCF, whose whole core relaxes, by 0.17 eV for Mo (3%; 4 molecules; 0.04 eV in the final-state part alone), 0.09 eV for Cl (3%; 7 molecules; 0.03 eV in the final-state part alone) and 0.03 eV for Ag (5%; 3 molecules; 0.08 eV in the final-state part alone). In tests on Al, Cu or Ru, a line moved by 0.02 eV on average and 0.07 at most with the holes twice as far apart, at the same coverage (6 holes, in PBEsol); by 0.01 eV on average and 0.02 at most with a finer k-mesh (6 holes, in PBEsol); by 0.04 eV on average and 0.14 at most with a cutoff of 600 eV and exact projectors (6 holes, in r²SCAN). At the top of a tall species the holes' distance moved one by 0.11 eV. No thicker slab of a metal was tested. No shift of a surface species from a free molecule was checked against measurements, and such a one also has the error of the face's vacuum level. The lines are for this coverage, and include the field of the species in the other cells. In three PBEsol tests outside metals, a quarter of the coverage moved a line by 0.14 to 0.37 eV, or 14 to 27% of the species' change to the vacuum level. A line also depends on its structure: bonds 0.02 Å shorter moved one molecule's Hf 4f by 0.22 eV.", "substrate": {"about": "Its own lines are of a hole in a supercell of 64 atoms of the bulk crystal, at the slab's calculated lattice. The scales' crystals have lattices of their own, so even a pure metal's line can differ a little from the one that sets its scale.", "binding_energy_eV": {"Ag 3d5/2": {"r²SCAN": 368.31, "RPBE": 368.31, "PBEsol": 368.31}}, "clean_face's_work_function_eV": {"r²SCAN": 4.43, "RPBE": 4.24, "PBEsol": 4.59}, "work_function_with_the_species_in_r²SCAN_eV": 5.31}, "lines": [{"line": "Mo 3d5/2", "atom": "Mo1", "which_is": "Mo in Cl4Mo, bonded to 4 Cl, and to 2 Ag of the surface", "atoms_like_it_with_itself": 1, "bond_lengths_ang": {"Cl": [2.42, 2.44, 2.46, 2.48], "surface Ag": [2.72, 3.28]}, "height_over_the_clean_face's_outermost_heavy_atom_ang": 2.4, "doubt": "The atom has a moment, so its measured line is split by the hole's spin, and this is only about the mean of those parts.", "binding_energy_eV": {"r²SCAN": 228.05, "RPBE": 228.03, "PBEsol": 228.01}, "shifts": [{"from": "free Mo(CO)6's Mo bonded to 6 C", "eV": {"r²SCAN": -2.36, "RPBE": -2.43, "PBEsol": -2.19}, "initial-state_part_in_r²SCAN_eV": -0.03, "final-state_part_in_r²SCAN_eV": -2.33}], "in_r²SCAN": {"bader_charge_without_and_with_the_hole_e": [1.32, 1.15], "species'_gain_of_bader_electrons_with_the_hole": 0.94, "moment_without_and_with_the_hole_muB": [2.82, 2.65], "correction_for_the_hole's_images_already_included_eV": 0.0}}, {"line": "Cl 2p3/2", "atom": "Cl2", "which_is": "Cl, bonded to 3 Ag of the surface", "atoms_like_it_with_itself": 1, "bond_lengths_ang": {"surface Ag": [2.6, 2.61, 2.62]}, "height_over_the_clean_face's_outermost_heavy_atom_ang": 2.0, "binding_energy_eV": {"r²SCAN": 197.64, "RPBE": 197.69, "PBEsol": 197.7}, "shifts": [{"from": "free HCl's Cl bonded to H", "eV": {"r²SCAN": -5.32, "RPBE": -5.46, "PBEsol": -5.09}, "initial-state_part_in_r²SCAN_eV": -0.99, "final-state_part_in_r²SCAN_eV": -4.33}], "in_r²SCAN": {"bader_charge_without_and_with_the_hole_e": [-0.53, 0.01], "species'_gain_of_bader_electrons_with_the_hole": 0.56, "correction_for_the_hole's_images_already_included_eV": -0.01}}, {"line": "Cl 2p3/2", "atom": "Cl3", "which_is": "Cl in Cl4Mo, bonded to Mo, and to 2 Ag of the surface", "atoms_like_it_with_itself": 1, "bond_lengths_ang": {"Mo": [2.48], "surface Ag": [2.78, 2.81]}, "height_over_the_clean_face's_outermost_heavy_atom_ang": 2.3, "binding_energy_eV": {"r²SCAN": 198.05, "RPBE": 198.09, "PBEsol": 198.11}, "shifts": [{"from": "free HCl's Cl bonded to H", "eV": {"r²SCAN": -4.91, "RPBE": -5.06, "PBEsol": -4.69}, "initial-state_part_in_r²SCAN_eV": -0.78, "final-state_part_in_r²SCAN_eV": -4.13}], "in_r²SCAN": {"bader_charge_without_and_with_the_hole_e": [-0.59, -0.02], "species'_gain_of_bader_electrons_with_the_hole": 0.56, "correction_for_the_hole's_images_already_included_eV": -0.02}}, {"line": "Cl 2p3/2", "atom": "Cl4", "which_is": "Cl in Cl4Mo, bonded to Mo, and to Ag of the surface", "atoms_like_it_with_itself": 3, "bond_lengths_ang": {"Mo": [2.44], "surface Ag": [2.66]}, "height_over_the_clean_face's_outermost_heavy_atom_ang": 2.4, "binding_energy_eV": {"r²SCAN": 198.03, "RPBE": 198.08, "PBEsol": 198.1}, "shifts": [{"from": "free HCl's Cl bonded to H", "eV": {"r²SCAN": -4.92, "RPBE": -5.07, "PBEsol": -4.7}, "initial-state_part_in_r²SCAN_eV": -0.86, "final-state_part_in_r²SCAN_eV": -4.06}], "in_r²SCAN": {"bader_charge_without_and_with_the_hole_e": [-0.58, -0.01], "species'_gain_of_bader_electrons_with_the_hole": 0.58, "range_of_the_like_atoms'_initial-state_shifts_from_this_one_eV": [-0.18, 0.02], "correction_for_the_hole's_images_already_included_eV": -0.02}}, {"line": "Ag 3d5/2", "atom": "Ag5", "which_is": "surface Ag bonded to 9 Ag, and to Cl and Mo of the species", "atoms_like_it_with_itself": 1, "bond_lengths_ang": {"Ag": "2.85 to 2.92", "species Cl": [2.66], "species Mo": [3.28]}, "height_over_the_clean_face's_outermost_heavy_atom_ang": 0.0, "binding_energy_eV": {"r²SCAN": 368.18, "RPBE": 368.18, "PBEsol": 368.19}, "shifts": [{"from": "the substrate's own line", "eV": {"r²SCAN": -0.13, "RPBE": -0.13, "PBEsol": -0.13}, "initial-state_part_in_r²SCAN_eV": -0.27, "final-state_part_in_r²SCAN_eV": 0.14}], "in_r²SCAN": {"bader_charge_without_and_with_the_hole_e": [0.13, 0.56], "correction_for_the_hole's_images_already_included_eV": 0.0}}, {"line": "Ag 3d5/2", "atom": "Ag6", "which_is": "surface Ag bonded to 9 Ag, and to Cl of the species", "atoms_like_it_with_itself": 7, "bond_lengths_ang": {"Ag": "2.82 to 3.02", "species Cl": [2.6]}, "height_over_the_clean_face's_outermost_heavy_atom_ang": 0.0, "binding_energy_eV": {"r²SCAN": 368.12, "RPBE": 368.12, "PBEsol": 368.12}, "shifts": [{"from": "the substrate's own line", "eV": {"r²SCAN": -0.2, "RPBE": -0.19, "PBEsol": -0.19}, "initial-state_part_in_r²SCAN_eV": -0.35, "final-state_part_in_r²SCAN_eV": 0.15}], "in_r²SCAN": {"bader_charge_without_and_with_the_hole_e": [0.14, 0.57], "range_of_the_like_atoms'_initial-state_shifts_from_this_one_eV": [-0.03, 0.07], "correction_for_the_hole's_images_already_included_eV": 0.0}}, {"line": "Ag 3d5/2", "atom": "Ag7", "which_is": "surface Ag bonded to 9 Ag, and to Mo of the species", "atoms_like_it_with_itself": 1, "bond_lengths_ang": {"Ag": "2.74 to 2.92", "species Mo": [2.72]}, "height_over_the_clean_face's_outermost_heavy_atom_ang": -0.2, "binding_energy_eV": {"r²SCAN": 368.37, "RPBE": 368.36, "PBEsol": 368.35}, "shifts": [{"from": "the substrate's own line", "eV": {"r²SCAN": 0.05, "RPBE": 0.04, "PBEsol": 0.04}, "initial-state_part_in_r²SCAN_eV": 0.08, "final-state_part_in_r²SCAN_eV": -0.03}], "in_r²SCAN": {"bader_charge_without_and_with_the_hole_e": [-0.07, 0.34], "correction_for_the_hole's_images_already_included_eV": 0.0}}], "agreement_of_the_functionals": {"shifts_whose_sign_they_agree_on": 6, "shifts_whose_sign_they_disagree_on": 0, "other_shifts_within_0.1_eV_of_zero_in_one_or_more": 1, "their_mean_span": "0.20 eV, or 8% of the shifts' mean size"}, "clean_face's_top_atoms'_binding_energies_in_r²SCAN_eV": ["Ag bonded to 9 Ag, 0.0 Å deep: 368.14", "Ag bonded to 12 Ag, 2.3 Å deep: 368.39"], "structure": {"about": "In Å, with z along the outward normal. The atoms with lines are numbered, and the rest of the species and the slab's nearest atoms follow.", "cell_ang": [[11.53, 0.0, 0.0], [-5.765, 9.985, 0.0], [0.0, 0.0, 20.0]], "atoms": ["Mo1 0.00 0.00 0.00", "Cl2 -4.05 3.61 -0.44", "Cl3 0.32 -2.46 -0.07", "Cl4 -0.29 2.42 0.04", "Ag5 -1.15 1.90 -2.41", "Ag6 -5.55 4.42 -2.39", "Ag7 0.28 -0.58 -2.64", "Cl -2.39 -0.32 0.21", "Cl 2.43 0.34 0.03", "Ag -2.60 -0.61 -2.36", "Ag -2.53 4.45 -2.38", "Ag -4.06 1.85 -2.38", "Ag 3.19 -0.60 -2.36", "Ag 0.29 -2.28 -4.79", "Ag -1.19 0.27 -4.79", "Ag 1.76 0.26 -4.79", "Ag 1.74 -3.07 -2.38", "Ag -1.18 -3.09 -2.36", "Ag -6.91 5.24 -4.72", "Ag -8.39 4.41 -2.41", "Ag -2.60 2.75 -4.72", "Ag 0.29 2.74 -4.73", "Ag -6.93 1.91 -2.44", "Ag -5.47 2.75 -4.75", "Ag -4.04 5.24 -4.72", "Ag 1.75 1.92 -2.36", "Ag 0.31 4.43 -2.40"]}, "run_times": ["the ground state of a slab in VASP, in PBEsol and then RPBE and then r²SCAN (70 atoms): 10,030 s on 16 vCPUs (AMD EPYC).", "the ground state of a slab in VASP, in r²SCAN and then RPBE and then PBEsol (70 atoms): 2,952 s on 16 vCPUs (AMD EPYC).", "a core hole of a slab in VASP, in PBEsol and then RPBE and then r²SCAN, 7 runs (70 atoms): 4,819 to 9,289 s each on 16 vCPUs (AMD EPYC, Intel Xeon)."]}